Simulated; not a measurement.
{"formula": "ScNiPdSn", "space_group": "F-43m", "property": "optical response and colour of a metal", "method": {"name": "r²SCAN", "program": "dft", "known_error": "In our tests on 21 metals, its reflectance near 633 nm missed the measured one by 4 percentage points in the median, but by 19 to 28 in copper, TiN and AuAl₂, and in an earlier test by 38 in VN."}, "notes": ["The spectrum is that of independent particles, without local fields or spin–orbit coupling. The free electrons' damping isn't calculated, but taken as 0.1 eV. The transitions between bands are smeared by 0.1 eV, and their lifetimes, which would smooth peaks and dips, are left out.", "A reflectance is a flat surface's at normal incidence, and the colour is that of its mirror reflection in daylight. They and ε are means over polarisations. The film is free-standing and has that mean ε, and the sunlight is AM1.5G. The sphere is far smaller than the wavelength, and a value for a range is a mean over photon energy.", "The lowest plasmon is taken as the first energy at which ε₁ rises through zero with an ε₂ under 2, or under 5 if that zero is sharp. The strongest peak of energy loss can lie far higher. Over 8 eV ε₁ often grazes zero, so the plasmon can be many eV wide, and another zero could have counted. Its energy hasn't been tested against measurement."], "structure": {"cell": {"a": 6.392}, "sites": [["Sc", "4a", 0, 0, 0], ["Ni", "4c", 0.25, 0.25, 0.25], ["Pd", "4d", 0.75, 0.75, 0.75], ["Sn", "4b", 0.5, 0.5, 0.5]], "relaxed_in": "r²SCAN", "starting_structure": "a calculated one from the Open Quantum Materials Database"}, "values": {"unscreened_plasma_energy_of_free_electrons_eV": 4.2, "lowest_plasmon_eV": 13.54, "interband_onset_eV": null, "reflectance_percent": {"450 nm": 40, "550 nm": 40, "633 nm": 52, "650 nm": 54}, "permittivity_at_633_nm": {"ε1": -2.7, "ε2": 15}, "interband_ε2": {"0.5 eV": 42, "0.75 eV": 29, "1 eV": 18, "1.25 eV": 25, "1.5 eV": 22, "2 eV": 13, "3 eV": 11, "5 eV": 9.6}, "plasmonic_quality_−ε1/ε2_at_633_nm": 0.18, "colour_CIELAB": {"L*": 72, "a*": 5, "b*": 3, "C*": 6}, "sunlight_absorbed_by_an_opaque_piece_percent": 47, "daylight_through_a_10_nm_film_percent": 36, "absorption_of_a_small_sphere_in_water_um2_per_um3": {"400 to 700 nm": 17, "700 to 1350 nm": 6.4}, "mean_interband_ε2_from_800_to_2500_nm": 26}, "ground_state": {"method": "r²SCAN", "program": "dft", "energy_above_hull_meV_per_atom": 35, "magnetic_order": "none"}, "notes_on_the_results": {"notes": ["The mean ε₁ first rises through zero at 1.10 eV, but with an ε₂ of 16 that is too damped to count as a plasmon. The lowest zero that is sharp, or has little loss, is the plasmon at 13.54 eV.", "Up to 8 eV, the mean ε₂ of the transitions between bands has local peaks of 27 at 1.4 eV, 14 at 4.1 eV and 9.8 at 5.9 eV. It is already over 1 at 0.3 eV, the lowest energy that is looked at, so no onset is given. A clear window, in which it stays under 1 just above the plasmon, is looked for only where the plasmon lies under 5 eV.", "Between 0.5 and 5 eV, a small sphere of it in water absorbs with its most prominent peak at 2.12 eV, where its cross-section for each volume is 19 μm² per μm³ and ε is 0.08 + 11i. By 5 eV that cross-section has risen further, to 56. The sphere's plasmon needs ε₁ near −3.5 and a small ε₂."]}, "run_times": {"this_property": ["r²SCAN single point with independent-particle optics (4 atoms, 1,024 k-points, 67 bands, k·p interpolation between the k-points): 28 s on 4 vCPUs (AMD EPYC)."]}}